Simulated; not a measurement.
{"formula": "ZnNiPdF6", "space_group": "P-31c", "property": "surface energy and band edges", "of": {"face": "(1 0 -1 1)", "terminations": ["F (out of PdF2), with Zn at 0.41 Å and F at 0.95 Å beneath it as cut", "F, with PdF (out of PdF2) at 0.52 Å and Zn at 0.90 Å beneath it as cut"]}, "method": {"name": "r²SCAN+U (U = 2.4 eV on Ni) on a slab, with HSE06 for the band edges that are marked so", "program": "dft"}, "notes": ["The cut isn't flat, but goes round some atoms.", "The cut breaks 7.5 Pd–F (2.19 Å), 5.6 Zn–F (2.03 Å) and 1.9 Ni–F (2.00 Å) bonds per nm², for the two new faces together.", "The slab's two sides differ, so its energy and stress are their means, and any pair of numbers is in the order of the terminations.", "With a U, the d or f electrons at a face may have several states, and no other was sought.", "The slab is bare and stoichiometric. A learned potential (PET-OMat) chose its cut and starting positions, from which r²SCAN+U relaxed it, with its middle held.", "The remaining notes are on the crystal's structure and ground state.", "r²SCAN+U can choose the wrong magnetic order, or give one to a crystal that really has none."], "caution": "Some of these results are doubtful; see the notes after them.", "values": {"mean_surface_energy_J_per_m2": null, "ionisation_energy_eV": null, "electron_affinity_eV": null}, "structure": {"cell": {"a": 5.217, "c": 9.224}, "sites": [["Zn", "2c", "1/3", "2/3", 0.25], ["Ni", "2d", "2/3", "1/3", 0.25], ["Pd", "2b", 0, 0, 0], ["F", "12i", 0.004, 0.3498, 0.6336]], "relaxed_in": "r²SCAN+U (U = 2.4 eV on Ni)", "starting_structure": "a calculated one from the Alexandria database", "slab": {"atoms": 90, "thickness_A": 20.3, "surface_cell": {"a": 5.22, "b": 10.6, "gamma": 75.8}}}, "ground_state": {"method": "r²SCAN+U", "program": "dft", "energy_above_hull_meV_per_atom": 18, "magnetic_order": "ferrimagnetic"}, "notes_on_the_results": {"notes": ["The slab, or the cell that it's set against, may not have kept the crystal's state of spins and orbitals, since the slab has under a quarter of that cell's gap. So its figures are unreliable, and none is given as a value.", "The remaining notes are on the crystal's structure and ground state.", "The crystal has moments on Pd, which has no U, and in our tests on such compounds the gap in r²SCAN+U was typically a third of HSE06's."], "on_the_method": {"known_error": "None applies, since it gives no value."}}, "run_times": {"this_property": ["The learned potential PET-OMat, first guess at the structure, which DFT may not use (18 atoms): 10 s on 4 vCPUs (AMD EPYC).", "The learned potential PET-OMat, screening and relaxations of candidate slabs, 4 runs: from 54 s (at most 96 atoms, 1 face) to 6.1 min (at most 96 atoms, 11 faces) on 16 vCPUs, summing to 11 min.", "r²SCAN+U relaxation in a fixed cell, 8 runs (spin-polarised, cell with vacuum): from 49 s (54 atoms, 8 k-points, 6 steps) to 4.6 min (90 atoms, 15 k-points, 6 steps) on 16 vCPUs (AMD EPYC), summing to 14 min.", "r²SCAN+U single point, 14 runs (spin-polarised): from 25 s (54 atoms, 6 k-points, cell with vacuum) to 3.6 min (90 atoms, 18 k-points, cell with vacuum) on 16 vCPUs, summing to 20 min.", "r²SCAN+U single point, 3 runs (18 atoms, spin-polarised): from 54 s (72 k-points) to 3.0 min (162 k-points) on 4 vCPUs (Intel Xeon), summing to 4.8 min.", "r²SCAN+U single point with band energies, 4 runs (bands at 22 k-points, spin-polarised, cell with vacuum): from 3.1 min (90 atoms, 12 k-points) to 4.8 min (90 atoms, 18 k-points) on 16 vCPUs, summing to 15 min.", "r²SCAN+U single point with band energies (18 atoms, 48 k-points, bands at 1 k-point, spin-polarised): 18 s on 4 vCPUs (Intel Xeon).", "HSE06 single point with band energies (18 atoms, 48 k-points, bands at 2 k-points, spin-polarised): 81 s on 16 vCPUs (Intel Xeon).", "HSE06 single point (72 atoms, 8 k-points, spin-polarised, cell with vacuum): 14 min on 32 vCPUs (Intel Xeon).", "HSE06 single point, 3 runs (54 atoms, spin-polarised, cell with vacuum): from 3.1 min (6 k-points) to 13 min (8 k-points) on 16 vCPUs, summing to 22 min.", "Together these used 31 vCPU-hours.", "These runs were for 4 cuts of its faces together."]}}